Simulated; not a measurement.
{"material": "amorphous Sc₂Ti₂O₇ on monolayer MoS₂", "family": "amorphous insulators on monolayer channels", "design": {"channel": "MoS2", "host": "Ti", "guest": "Sc", "share": 0.5, "nitrogen": 0}, "what": "one periodic stack of amorphous Sc₂Ti₂O₇ and monolayer MoS₂, with two interfaces", "formula": "Mo12Sc22Ti22H8O81S24", "method": "A stack is periodic, with one perfect trigonal prismatic sheet of 12 formula units between the two faces of a film of the insulator. The film was melted and quenched alone by the learned potential PET-MAD, with every mass set to 25 u, and four hydrogens on each face, which extra anions balance (two H₂O in an oxide). Restraints kept it within 21 Å, the anions apart, and each hydrogen on an anion near its face. That potential, with D3's dispersion, laid the sheet on the film and set the stack's height. Then r²SCAN+rVV10 relaxed its atoms for up to about eight steps at Γ, and r²SCAN at one other k-point lined up the sheet and the film's middle by the potentials at their atoms. The insulator's edges are medians over 6 cells of the glass alone, which PET-MAD quenched and r²SCAN relaxed. They are from PBE0 with 1/ε∞ of exact exchange, in one snapshot of PET-MAD's zero-point and 300 K vibrations. The sheet is cut from the 2H crystal, as r²SCAN+rVV10 relaxes that. Its edges are the free sheet's in HSE06, each moved as spin–orbit coupling moves r²SCAN's. The code is our DFT code, but for the crystal, the spin–orbit shifts and the glass's ε∞, which are VASP's.", "check_against_measurements": {"summary": "This method failed its check, against 20 barriers for holes by photoemission on MoS₂ and WS₂ of one or more layers. A change of insulator was 1.31 eV off (root mean square), where 0.5 was allowed and predicting no change gives 1.28. The values were 1.0 eV off, and the worst, one each of TiO₂ and ZnO, 2.5 eV. Three changes of channel on silica were 0.95 eV off, against 0.57. Six conduction edges by internal photoemission were from 0.4 eV too low to 1.4 eV too high. These figures are from before hydrogen was tethered to the anions in the melt. The channel's gap, which the barrier for electrons subtracts, is unchecked, as are the density, the permittivity and the bonds.", "properties": {}}, "caveats": ["The barriers rest on the dipoles of the film's faces, which the potential and the assumed amount of hydrogen set, and the standard errors leave that out. The potential feels no long-range field, and nothing keeps a film unpolarised. So a stack's barriers are for the film's middle, between faces whose own can differ by 2 eV. An insulator that is grown on a sheet may meet it quite differently, and its screening of the sheet's gap isn't included.", "A stack has a gap if r²SCAN gives it over 0.3 eV at its one k-point. The others are averaged in, and the mean is unsound if they are the majority.", "By our own rule, a cell is partly crystallised if its cations' strongest Bragg peak is over half a perfect crystal's. Glassy ones have 0.15 to 0.4 of it, and some lie between.", "The hybrid's gaps of these glasses can miss those of real films by about 2 eV either way. Silica's is 9.9 eV against a measured 8.9 (Afanas'ev and Stesmans, 2000).", "The quick quench leaves defects in some films, such as molecules of water, or silicon with under four anions."], "against_photoemission": "This very pair wasn't compared. In the check's TiO₂ on monolayer MoS₂, the barrier for holes is within 0.1 eV of one group's measured value. In the check's TiO₂ on multilayer MoS₂, the barrier for holes is 2.49 eV above one group's measured value. Those two groups' measurements conflict by about 2.5 eV, once the calculated change with thickness is allowed for. This design may miss by another amount.", "this_stack": {"electron_barrier_ev": 1.293, "hole_barrier_ev": 1.702, "r2scan_gap_at_one_k_point_ev": 2.089}, "mean_of_all_stacks": {"electron_barrier_ev": 1.314, "hole_barrier_ev": 1.682, "percent_with_a_gap": 100.0}, "partly_crystallised": false, "strongest_bragg_peak_of_the_cations": 0.227, "closest_pair_across_without_hydrogen": {"atoms": "S–O", "angstrom": 2.95}, "hydrogens_on_no_anion": 0, "oxygens_with_two_or_more_hydrogens": 0, "quench_ps": 14.7, "structure_from_learned_potential": {"lattice_angstrom": [[11.0, 0.0, 0.0], [-5.5, 9.526, 0.0], [0.0, 0.0, 22.717]], "sites_fractional": [["Mo", 0.1716, 0.6725, 0.0612], ["S", 0.8394, 0.34, 0.9929], ["S", 0.8384, 0.3404, 0.1297], ["Mo", 0.3398, 0.0064, 0.0599], ["S", 0.006, 0.6722, 0.992], ["S", 0.0057, 0.6741, 0.1292], ["Mo", 0.1719, 0.1749, 0.0595], ["S", 0.8381, 0.8393, 0.9925], ["S", 0.841, 0.8407, 0.1295], ["Mo", 0.3387, 0.5073, 0.0604], ["S", 0.0042, 0.1753, 0.9924], ["S", 0.007, 0.174, 0.1294], ["Mo", 0.5055, 0.8405, 0.0622], ["S", 0.1703, 0.506, 0.9926], ["S", 0.173, 0.5072, 0.1295], ["Mo", 0.5068, 0.3412, 0.0599], ["S", 0.1729, 0.0074, 0.9913], ["S", 0.1728, 0.0077, 0.1276], ["Mo", 0.6744, 0.6734, 0.0615], ["S", 0.3394, 0.3418, 0.9911], ["S", 0.3394, 0.3413, 0.1274], ["Mo", 0.8397, 0.0071, 0.0611], ["S", 0.5099, 0.6761, 0.9944], ["S", 0.5061, 0.6728, 0.1297], ["Mo", 0.6726, 0.1741, 0.061], ["S", 0.3386, 0.8375, 0.993], ["S", 0.3379, 0.8408, 0.1297], ["Mo", 0.8393, 0.5067, 0.0609], ["S", 0.5069, 0.1742, 0.9921], ["S", 0.5049, 0.1733, 0.1283], ["Mo", 0.0054, 0.8389, 0.0599], ["S", 0.6742, 0.5084, 0.9921], ["S", 0.6724, 0.5064, 0.1292], ["Mo", 0.005, 0.3403, 0.0616], ["S", 0.6716, 0.0061, 0.9935], ["S", 0.6732, 0.008, 0.1299], ["Ti", 0.7579, 0.8542, 0.5001], ["Ti", 0.9343, 0.7715, 0.7215], ["Sc", 0.6379, 0.4199, 0.6994], ["Ti", 0.5929, 0.3584, 0.5625], ["O", 0.4052, 0.2526, 0.3603], ["O", 0.2829, 0.475, 0.614], ["O", 0.4858, 0.2686, 0.6259], ["O", 0.1051, 0.5532, 0.3815], ["Sc", 0.2345, 0.533, 0.8032], ["Sc", 0.6929, 0.7024, 0.6268], ["Sc", 0.1509, 0.0081, 0.854], ["O", 0.4917, 0.3209, 0.236], ["O", 0.1578, 0.8361, 0.8669], ["Sc", 0.4743, 0.1377, 0.8158], ["O", 0.0708, 0.7124, 0.2923], ["O", 0.278, 0.3948, 0.3304], ["O", 0.3036, 0.7159, 0.6269], ["Ti", 0.0269, 0.9737, 0.6114], ["Ti", 0.0658, 0.2067, 0.7256], ["O", 0.1456, 0.8254, 0.4239], ["O", 0.5096, 0.0118, 0.4138], ["O", 0.6152, 0.5332, 0.3255], ["O", 0.9271, 0.777, 0.6336], ["Ti", 0.6521, 0.9384, 0.5963], ["O", 0.9888, 0.4987, 0.6286], ["O", 0.598, 0.4807, 0.7872], ["O", 0.1376, 0.7223, 0.5514], ["O", 0.7903, 0.4535, 0.2679], ["O", 0.2141, 0.1167, 0.4585], ["O", 0.4851, 0.6992, 0.3338], ["Ti", 0.3143, 0.328, 0.6117], ["O", 0.2711, 0.2698, 0.6942], ["O", 0.0067, 0.2847, 0.6752], ["O", 0.6661, 0.7722, 0.8272], ["O", 0.5252, 0.008, 0.5906], ["Ti", 0.5924, 0.361, 0.2947], ["O", 0.049, 0.1559, 0.347], ["Ti", 0.2206, 0.1897, 0.3211], ["O", 0.8736, 0.3212, 0.3427], ["O", 0.5435, 0.5387, 0.676], ["O", 0.1934, 0.9989, 0.3311], ["O", 0.3638, 0.7874, 0.7918], ["O", 0.3445, 0.9758, 0.5136], ["O", 0.6138, 0.0839, 0.7611], ["Sc", 0.4086, 0.569, 0.5008], ["O", 0.2175, 0.1889, 0.2433], ["O", 0.7134, 0.015, 0.3528], ["O", 0.7268, 0.232, 0.4451], ["O", 0.7257, 0.5361, 0.5881], ["Ti", 0.0503, 0.8113, 0.3502], ["O", 0.4421, 0.407, 0.5449], ["Ti", 0.1817, 0.952, 0.4864], ["Sc", 0.0812, 0.2165, 0.4958], ["O", 0.517, 0.5292, 0.4281], ["O", 0.8044, 0.7065, 0.4852], ["O", 0.5286, 0.2597, 0.4923], ["Ti", 0.8826, 0.3401, 0.4926], ["O", 0.0654, 0.4511, 0.2751], ["Sc", 0.5802, 0.1157, 0.6761], ["O", 0.3676, 0.6382, 0.8772], ["O", 0.9029, 0.3434, 0.78], ["O", 0.3882, 0.8655, 0.3296], ["O", 0.0303, 0.8898, 0.5337], ["O", 0.6687, 0.9731, 0.5127], ["O", 0.732, 0.0205, 0.8563], ["O", 0.3811, 0.9761, 0.6824], ["Sc", 0.3819, 0.6204, 0.6798], ["Ti", 0.6155, 0.6447, 0.7658], ["Sc", 0.2803, 0.077, 0.6979], ["O", 0.2025, 0.9943, 0.6173], ["O", 0.2628, 0.9976, 0.7808], ["Ti", 0.7745, 0.1719, 0.8027], ["O", 0.9454, 0.5254, 0.4908], ["Sc", 0.5195, 0.8418, 0.8488], ["Ti", 0.4556, 0.5307, 0.3514], ["O", 0.6815, 0.8157, 0.4208], ["Sc", 0.3949, 0.3058, 0.452], ["O", 0.4223, 0.571, 0.7661], ["O", 0.6779, 0.2541, 0.8523], ["O", 0.4796, 0.2377, 0.7383], ["Ti", 0.9658, 0.5291, 0.3225], ["O", 0.9879, 0.2944, 0.4417], ["O", 0.1911, 0.5529, 0.7214], ["Sc", 0.3121, 0.8953, 0.601], ["O", 0.8914, 0.6066, 0.3742], ["Sc", 0.7448, 0.6578, 0.4017], ["O", 0.5689, 0.7971, 0.6509], ["Sc", 0.9234, 0.6681, 0.5491], ["O", 0.9838, 0.0205, 0.8823], ["Sc", 0.9873, 0.5132, 0.725], ["Sc", 0.3778, 0.345, 0.7797], ["O", 0.5837, 0.1865, 0.3185], ["Ti", 0.1606, 0.5748, 0.5893], ["Sc", 0.1649, 0.6522, 0.4578], ["Sc", 0.8726, 0.9942, 0.3835], ["O", 0.0481, 0.03, 0.6911], ["O", 0.9194, 0.0186, 0.4682], ["O", 0.8247, 0.9191, 0.585], ["Ti", 0.516, 0.8406, 0.3893], ["O", 0.898, 0.837, 0.3547], ["O", 0.0962, 0.7546, 0.7254], ["O", 0.9016, 0.0956, 0.7714], ["O", 0.7564, 0.7692, 0.7153], ["O", 0.3448, 0.2098, 0.8455], ["O", 0.8351, 0.5787, 0.7275], ["O", 0.5913, 0.7159, 0.5446], ["O", 0.2586, 0.3733, 0.4603], ["O", 0.7329, 0.2847, 0.5569], ["O", 0.084, 0.597, 0.8166], ["O", 0.3933, 0.725, 0.4429], ["O", 0.7523, 0.0971, 0.6427], ["O", 0.1778, 0.3225, 0.7893], ["Sc", 0.0828, 0.3627, 0.3607], ["O", 0.7479, 0.3223, 0.6751], ["Ti", 0.2084, 0.8056, 0.795], ["Ti", 0.7124, 0.1756, 0.3681], ["O", 0.4688, 0.9901, 0.877], ["O", 0.153, 0.1889, 0.579], ["Sc", 0.5649, 0.0878, 0.502], ["Ti", 0.8545, 0.9509, 0.8275], ["O", 0.2152, 0.5486, 0.5167], ["O", 0.9686, 0.2909, 0.5537], ["O", 0.9645, 0.872, 0.793], ["Ti", 0.868, 0.2897, 0.6232], ["Sc", 0.3941, 0.0465, 0.3546], ["H", 0.3146, 0.2352, 0.2278], ["H", 0.3411, 0.7936, 0.3005], ["H", 0.1493, 0.5121, 0.2535], ["H", 0.8056, 0.4124, 0.2329], ["H", 0.0367, 0.5944, 0.8526], ["H", 0.5359, 0.051, 0.906], ["H", 0.7283, 0.3551, 0.8509], ["H", 0.3831, 0.5915, 0.9097]]}, "structure_after_r2scan": {"lattice_angstrom": [[11.0, 0.0, 0.0], [-5.5, 9.526, 0.0], [0.0, 0.0, 22.717]], "sites_fractional": [["Mo", 0.1732, 0.6793, 0.0617], ["S", 0.8412, 0.3463, 0.993], ["S", 0.8398, 0.3462, 0.1304], ["Mo", 0.3404, 0.0122, 0.0601], ["S", 0.0067, 0.678, 0.9922], ["S", 0.0067, 0.6806, 0.13], ["Mo", 0.1737, 0.1803, 0.06], ["S", 0.8388, 0.8455, 0.9927], ["S", 0.843, 0.8472, 0.1304], ["Mo", 0.3406, 0.5137, 0.0612], ["S", 0.0057, 0.1808, 0.9925], ["S", 0.0088, 0.1792, 0.1303], ["Mo", 0.5068, 0.8467, 0.0626], ["S", 0.1721, 0.512, 0.993], ["S", 0.1747, 0.5134, 0.1306], ["Mo", 0.5074, 0.3468, 0.0606], ["S", 0.1743, 0.0134, 0.9909], ["S", 0.1738, 0.0128, 0.1282], ["Mo", 0.6754, 0.6799, 0.0624], ["S", 0.3411, 0.3484, 0.9915], ["S", 0.3405, 0.3468, 0.1283], ["Mo", 0.8411, 0.0133, 0.0616], ["S", 0.5111, 0.6822, 0.9946], ["S", 0.5072, 0.6793, 0.1309], ["Mo", 0.6734, 0.1794, 0.0614], ["S", 0.3394, 0.8433, 0.9929], ["S", 0.3394, 0.8471, 0.1306], ["Mo", 0.8405, 0.5132, 0.0615], ["S", 0.5079, 0.1805, 0.9921], ["S", 0.5057, 0.1784, 0.129], ["Mo", 0.0071, 0.846, 0.0601], ["S", 0.6749, 0.5143, 0.9924], ["S", 0.6734, 0.5118, 0.1302], ["Mo", 0.0073, 0.3459, 0.0623], ["S", 0.6732, 0.0121, 0.9936], ["S", 0.6745, 0.0139, 0.1308], ["Ti", 0.7607, 0.8537, 0.4986], ["Ti", 0.9309, 0.7675, 0.721], ["Sc", 0.634, 0.4143, 0.6981], ["Ti", 0.5825, 0.3563, 0.5612], ["O", 0.4033, 0.2481, 0.3611], ["O", 0.2749, 0.469, 0.6174], ["O", 0.4733, 0.2712, 0.6241], ["O", 0.1093, 0.5522, 0.387], ["Sc", 0.2309, 0.5281, 0.8052], ["Sc", 0.6884, 0.6986, 0.6271], ["Sc", 0.1499, 0.008, 0.853], ["O", 0.4993, 0.3258, 0.2362], ["O", 0.1586, 0.8381, 0.8681], ["Sc", 0.472, 0.1358, 0.8158], ["O", 0.0818, 0.712, 0.2939], ["O", 0.2847, 0.3946, 0.3278], ["O", 0.2971, 0.7095, 0.6284], ["Ti", 0.0232, 0.9688, 0.6113], ["Ti", 0.0623, 0.2026, 0.7257], ["O", 0.1409, 0.8242, 0.4247], ["O", 0.5078, 0.0108, 0.4135], ["O", 0.6233, 0.5343, 0.3256], ["O", 0.9237, 0.7721, 0.6339], ["Ti", 0.6468, 0.9307, 0.5925], ["O", 0.9841, 0.4929, 0.6304], ["O", 0.5951, 0.476, 0.7869], ["O", 0.1327, 0.7143, 0.5529], ["O", 0.803, 0.4572, 0.2664], ["O", 0.2105, 0.1199, 0.4615], ["O", 0.4889, 0.7003, 0.3332], ["Ti", 0.3097, 0.325, 0.6119], ["O", 0.2663, 0.2645, 0.6946], ["O", 0.0003, 0.2792, 0.6756], ["O", 0.6631, 0.7709, 0.8268], ["O", 0.5211, 0.0004, 0.5887], ["Ti", 0.6079, 0.3684, 0.2923], ["O", 0.0559, 0.1576, 0.3492], ["Ti", 0.2241, 0.1885, 0.3204], ["O", 0.8831, 0.3239, 0.3434], ["O", 0.5375, 0.5348, 0.6766], ["O", 0.1972, 0.9979, 0.3319], ["O", 0.3616, 0.7885, 0.7901], ["O", 0.3381, 0.9659, 0.5124], ["O", 0.6117, 0.0744, 0.7629], ["Sc", 0.4119, 0.5752, 0.4973], ["O", 0.2224, 0.1851, 0.2422], ["O", 0.7139, 0.0153, 0.355], ["O", 0.7181, 0.2407, 0.4436], ["O", 0.7186, 0.5324, 0.5881], ["Ti", 0.0533, 0.8107, 0.35], ["O", 0.4328, 0.408, 0.5416], ["Ti", 0.1784, 0.9532, 0.4862], ["Sc", 0.0782, 0.2168, 0.4955], ["O", 0.5142, 0.5279, 0.4263], ["O", 0.8008, 0.7018, 0.4854], ["O", 0.5155, 0.2521, 0.4929], ["Ti", 0.8752, 0.3383, 0.4925], ["O", 0.0818, 0.4545, 0.2801], ["Sc", 0.5812, 0.1014, 0.6775], ["O", 0.3675, 0.6441, 0.8771], ["O", 0.9029, 0.3401, 0.7794], ["O", 0.3978, 0.8701, 0.327], ["O", 0.0276, 0.8833, 0.5342], ["O", 0.6719, 0.9759, 0.51], ["O", 0.732, 0.0197, 0.8578], ["O", 0.3794, 0.9737, 0.6808], ["Sc", 0.3789, 0.6177, 0.6813], ["Ti", 0.6122, 0.6403, 0.7664], ["Sc", 0.2786, 0.0739, 0.6973], ["O", 0.1994, 0.99, 0.6168], ["O", 0.261, 0.9945, 0.7801], ["Ti", 0.7748, 0.1695, 0.8037], ["O", 0.9443, 0.5239, 0.4912], ["Sc", 0.5195, 0.8442, 0.8458], ["Ti", 0.4603, 0.5312, 0.3483], ["O", 0.6848, 0.8142, 0.42], ["Sc", 0.3899, 0.3064, 0.4501], ["O", 0.4186, 0.5666, 0.7678], ["O", 0.6762, 0.2534, 0.851], ["O", 0.4769, 0.2328, 0.7373], ["Ti", 0.9774, 0.5299, 0.3245], ["O", 0.9703, 0.2766, 0.4418], ["O", 0.1886, 0.5489, 0.7237], ["Sc", 0.3075, 0.8885, 0.6005], ["O", 0.8955, 0.6058, 0.3736], ["Sc", 0.7484, 0.6575, 0.4005], ["O", 0.5648, 0.7932, 0.65], ["Sc", 0.9197, 0.6632, 0.5493], ["O", 0.984, 0.0205, 0.8824], ["Sc", 0.9868, 0.5114, 0.7257], ["Sc", 0.3751, 0.3426, 0.7787], ["O", 0.5928, 0.1939, 0.319], ["Ti", 0.1565, 0.5671, 0.5904], ["Sc", 0.1726, 0.6603, 0.461], ["Sc", 0.8762, 0.9958, 0.3831], ["O", 0.0441, 0.0246, 0.691], ["O", 0.9222, 0.0138, 0.4683], ["O", 0.8233, 0.9143, 0.5843], ["Ti", 0.5215, 0.8445, 0.3879], ["O", 0.9008, 0.837, 0.3549], ["O", 0.0917, 0.7497, 0.7266], ["O", 0.8984, 0.0912, 0.7717], ["O", 0.7519, 0.7623, 0.715], ["O", 0.3437, 0.2075, 0.8446], ["O", 0.8321, 0.5726, 0.7256], ["O", 0.5886, 0.7204, 0.544], ["O", 0.2455, 0.372, 0.4513], ["O", 0.7272, 0.2816, 0.5556], ["O", 0.0816, 0.5939, 0.8182], ["O", 0.3973, 0.7294, 0.4429], ["O", 0.7506, 0.091, 0.6396], ["O", 0.1744, 0.3183, 0.7893], ["Sc", 0.0969, 0.3654, 0.3679], ["O", 0.7356, 0.3098, 0.6731], ["Ti", 0.205, 0.8028, 0.7961], ["Ti", 0.7208, 0.182, 0.3687], ["O", 0.4707, 0.991, 0.8776], ["O", 0.149, 0.1867, 0.5793], ["Sc", 0.5597, 0.0845, 0.5012], ["Ti", 0.8529, 0.9484, 0.8285], ["O", 0.219, 0.5484, 0.5173], ["O", 0.9685, 0.2952, 0.5537], ["O", 0.9614, 0.8702, 0.7927], ["Ti", 0.8638, 0.2846, 0.6225], ["Sc", 0.401, 0.0495, 0.3526], ["H", 0.3204, 0.2363, 0.2277], ["H", 0.3539, 0.7989, 0.2973], ["H", 0.1686, 0.5136, 0.2598], ["H", 0.8214, 0.4206, 0.2307], ["H", 0.0323, 0.5873, 0.8541], ["H", 0.5453, 0.054, 0.9038], ["H", 0.7247, 0.3544, 0.8495], ["H", 0.3942, 0.6001, 0.9072]]}, "definitions": "The barrier for holes is the channel's valence edge less the insulator's, and that for electrons is the insulator's conduction edge less the channel's. By our own rule, the glass's valence edge passes over one filled level for every 20 anions, which in oxides usually puts it 0.2 to 0.7 eV under the highest, and with nitrogen can put it further. Its conduction edge passes over up to as many empty levels that are spread over fewer than ten atoms.", "run_times": ["r²SCAN and HSE06 on the channel in our DFT code, 2 runs (3 to 12 atoms): 8 to 30 s each on 16 vCPUs (AMD EPYC, Intel Xeon).", "melt, quench and vibrations of the glass with PET-MAD, 6 runs (110 atoms): 2,311 to 3,301 s each on 4 vCPUs (AMD EPYC).", "r²SCAN relaxation of the glass in our DFT code, 6 runs (110 atoms): 186 to 826 s each on 16 vCPUs (AMD EPYC, Intel Xeon).", "levels of the glass in our DFT code, once with HSE06 and twice with dielectric-dependent PBE0, 6 runs (110 atoms): 238 to 871 s each on 16 vCPUs (AMD EPYC, Intel Xeon).", "melt and quench of the film with PET-MAD, 16 runs (133 atoms): 945 to 2,440 s each on 4 vCPUs (AMD EPYC, Intel Xeon).", "relaxation of the sheet on the film with PET-MAD and D3, 16 runs (169 atoms): 344 to 1,598 s each on 4 vCPUs (AMD EPYC, Intel Xeon).", "r²SCAN+rVV10 relaxation of the stack in our DFT code, 16 runs (169 atoms): 71 to 302 s each on 16 vCPUs (AMD EPYC, Intel Xeon)."]}